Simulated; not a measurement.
{"material": "amorphous La₅₄Y₂₄Al₂₂ oxynitride with 48% N", "nominal_atomic_percent": {"Al": 9.96, "La": 24.44, "N": 26.28, "O": 28.47, "Y": 10.86}, "how_its_cells_were_made": "The learned potential PET-MAD-S 1.6 cooled 6 melts of about 98 atoms (starting temperature 3700 to 4400 K) at 80 to 270 K/ps, with its pressure corrected to DFT's, to 45% of their starting temperature, and then to 300 K in a few ps. VASP, in r²SCAN+rVV10 without spin, then relaxed each glass's atoms and volume at 0 K. Springs kept the hot anions from pairing. So fast a quench leaves more disorder than a real glass has, and the composition may really crystallise or unmix.", "cell": "Number 4 of 6. One cell's values scatter about the glass's.", "atoms_in_the_cell": {"Al": 10, "La": 24, "N": 26, "O": 27, "Y": 10}, "structure": {"method": "A learned potential's quench, last relaxed in r²SCAN+rVV10 by our DFT code.", "cubic_cell_side_angstrom": 11.698, "positions_angstrom": {"Al": [[10.32, 0.81, 4.73], [7.12, 3.4, 5.45], [4.44, 3.86, 3.54], [10.0, 9.95, 5.98], [8.02, 0.49, 5.58], [2.75, 6.18, 7.99], [6.76, 2.0, 8.29], [0.1, 1.22, 2.45], [0.12, 8.12, 0.87], [4.12, 10.26, 4.03]], "La": [[10.27, 3.89, 5.39], [3.24, 1.55, 1.89], [5.83, 6.27, 4.81], [5.02, 10.35, 1.01], [0.95, 11.29, 11.58], [3.28, 9.07, 10.06], [0.59, 4.44, 2.06], [4.73, 1.22, 5.61], [10.21, 8.91, 9.89], [3.5, 8.71, 6.63], [7.41, 7.84, 0.34], [0.98, 9.72, 4.08], [4.33, 3.98, 11.16], [9.73, 10.05, 2.18], [1.54, 1.65, 5.25], [3.38, 7.3, 1.87], [0.56, 11.25, 7.8], [7.75, 4.25, 2.07], [1.14, 6.3, 10.38], [2.18, 5.55, 5.03], [4.74, 4.07, 7.56], [7.3, 9.6, 4.15], [1.43, 3.19, 8.87], [6.83, 10.35, 8.33]], "N": [[5.05, 11.56, 3.17], [3.99, 6.31, 6.59], [5.74, 0.66, 7.61], [10.0, 8.96, 4.36], [6.87, 1.65, 4.83], [8.0, 9.54, 10.42], [7.7, 5.48, 11.52], [5.64, 2.89, 9.59], [8.16, 2.08, 0.6], [10.84, 9.46, 7.6], [11.18, 2.17, 3.87], [9.79, 6.17, 6.41], [3.07, 2.24, 7.46], [7.63, 3.45, 7.37], [2.09, 7.82, 8.51], [11.42, 11.28, 5.5], [3.14, 5.07, 9.43], [4.13, 5.74, 3.37], [5.33, 2.96, 2.12], [2.69, 3.11, 3.76], [5.31, 3.9, 5.24], [1.23, 6.65, 1.11], [9.97, 7.83, 0.64], [8.15, 10.47, 6.22], [8.15, 4.56, 4.37], [10.54, 6.65, 9.33]], "O": [[0.83, 2.18, 1.16], [7.53, 7.47, 3.21], [7.4, 10.7, 1.58], [1.49, 7.82, 5.46], [0.28, 9.58, 1.84], [2.33, 11.11, 9.32], [11.22, 1.01, 9.79], [8.02, 1.14, 9.26], [4.87, 8.12, 0.25], [3.01, 2.26, 10.84], [10.07, 4.2, 1.38], [11.48, 5.44, 4.03], [0.75, 8.91, 11.02], [9.59, 3.68, 9.73], [4.81, 9.3, 8.44], [10.73, 0.36, 1.27], [0.23, 4.29, 11.09], [8.88, 0.1, 3.88], [3.21, 9.29, 2.91], [11.66, 2.48, 7.12], [9.38, 1.47, 6.12], [3.05, 11.22, 0.43], [5.64, 11.52, 10.74], [3.03, 10.85, 5.33], [1.3, 5.33, 7.27], [5.19, 9.02, 4.86], [1.48, 0.3, 3.04]], "Y": [[6.86, 1.16, 2.66], [9.57, 6.76, 4.23], [7.59, 3.38, 10.59], [11.64, 7.32, 7.18], [10.53, 2.43, 11.68], [9.96, 5.67, 11.4], [4.12, 0.94, 9.38], [7.74, 0.01, 11.23], [8.92, 5.49, 8.22], [9.8, 2.0, 8.27]]}}, "density": {"method": "The volume that VASP's r²SCAN+rVV10 gave after the learned potential's quench.", "known_error": "It was 4% from the measured density (root mean square) in 45 oxide glasses and dense films.", "g_per_cm3": 5.49}, "thermal_conductivity": {"method": "Calculated by the harmonic theory of Allen and Feldman, in r²SCAN+rVV10 without spin, by our plane-wave PAW DFT code. That relaxed the cell's atoms again at its volume, to 0.003 eV/Å, and found its force constants by perturbation theory, at 500 eV and Γ. They were interpolated to 4×4×4 wavevectors, with the long-ranged forces of the Born charges. A mode's diffusivity sums its couplings to the others by the heat flux, and we gave that sum's delta function a Gaussian's standard deviation of 0.95 meV, which is four spacings of the lower half of the modes. The modes have Bose–Einstein statistics, and the structure is frozen at every temperature. Anharmonicity, the long free paths of sound waves, any electrons' heat and a film's interfaces are left out.", "known_error": "It usually reads low, and it failed its check on films. For about 55 bulk oxide glasses at room temperature, it gave a median 0.8 of the measured value, and 0.65 to 1.1 for eight in ten. About a quarter of those were measured as diffusivities, which we multiplied by our own heat capacities. For 19 oxide and nitride films the median was 0.8 too, but that range was 0.5 to 1.6, and it predicted the changes between one laboratory's films no better than assuming none. In–Zn and In–Ga–Zn oxides read 0.45 to 0.75, and no oxide of Hf or Zr could be checked. Other temperatures are nearly unchecked, and the cold values can be much lower still, as Si₃N₄'s was at 100 K.", "at_300_k_w_per_m_k": 0.689, "along_x_y_and_z_at_300_k_w_per_m_k": [0.694, 0.667, 0.705], "by_temperature_w_per_m_k": {"100 K": 0.381, "150 K": 0.507, "200 K": 0.593, "250 K": 0.65, "300 K": 0.689, "400 K": 0.735, "500 K": 0.759, "600 K": 0.774}}, "dielectric_response": {"method": "Perturbation theory in r²SCAN+rVV10 by our DFT code, on a shifted 2×2×2 mesh, with the ions' part from the harmonic modes at Γ. One soft mode can dominate that part in a cell.", "known_error": "These weren't themselves checked against measurements. In 356 oxide cells both constants were a median 2% above those of a method in VASP, whose static constant erred by about 25% against measured oxides. That one was 1.6 to 1.8 times too high for five of nine films with much La or Zr, and only 0.4 to 0.6 of the four highest measured constants, those of Nb₂O₅, SrTa₂O₆, LaLuO₃ and a bismuth borate.", "electronic_dielectric_constant": 5.41, "static_dielectric_constant": 24.4, "mean_born_charges_e": {"Al": 2.41, "La": 3.93, "N": -3.19, "O": -2.66, "Y": 3.63}}, "notes_on_the_results": {"remarks": ["1 of the 6 melts showed Bragg peaks at first, and ended amorphous only when cooled again, faster."]}, "run_times": ["r²SCAN+rVV10 relaxation, perturbation theory with a field and Allen–Feldman sums in our DFT code (97 atoms): 649 s on 16 vCPUs (AMD EPYC)."]}